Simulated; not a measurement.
{"formula": "Ba2BiTaO6", "space_group": "C2/m", "property": "dielectric response", "method": {"name": "r²SCAN perturbation theory, at 0 K", "program": "dft", "known_error": "In our tests of r²SCAN on salts of Pb or Bi, without spin–orbit coupling, the static permittivity was typically 17% from the measured one and up to 68% (12 crystals), and no electronic permittivity under 10 was compared with a measurement."}, "notes": ["The indices and the reflectance, at normal incidence, hold well below the gap and above the vibrations, and the polarisability is by Clausius and Mossotti's relation. A single permittivity is a mean over directions, and the single index and the reflectance follow from the mean electronic permittivity. The principal indices are listed lowest first, and the birefringence is their spread.", "Tensors have x along a and y in the plane of a and b, and a Born tensor is that of the atom at its site's listed position, with a row for each direction of the field. An element's sites are numbered in the structure's order.", "The listed frequencies are harmonic, at Γ and transverse, with each degenerate set given once. Stability away from Γ wasn't calculated.", "The remaining notes are on the crystal's structure and ground state.", "With spin–orbit coupling a gap in r²SCAN is usually too narrow, so it needn't be nearer the real one than the gap without."], "structure": {"cell": {"a": 10.462, "b": 6.046, "c": 6.11, "beta": 125.29}, "sites": [["Ba", "4i", 0.2488, 0, 0.7442], ["Bi", "2a", 0, 0, 0], ["Ta", "2d", 0, 0.5, 0.5], ["O", "4i", 0.2712, 0, 0.2073], ["O", "8j", 0.0347, 0.2678, 0.3073]], "relaxed_in": "r²SCAN", "starting_structure": "a calculated one from the Materials Project"}, "values": {"static_permittivity": 107, "electronic_permittivity": 5.14, "ionic_permittivity": 102, "refractive_index": 2.27, "principal_refractive_indices": [2.259, 2.263, 2.277], "birefringence": 0.017, "reflectance_below_the_gap": 0.15, "electronic_polarisability_Å3_per_formula_unit": 21.8, "static_permittivity_tensor": [[98.6, 0, 16.8], [0, 114, 0], [16.8, 0, 110]], "electronic_permittivity_tensor": [[5.13, 0, -0.02], [0, 5.1, 0], [-0.02, 0, 5.18]], "born_charges_e": [{"site": "Ba", "mean": 2.73, "tensor": [[2.71, 0, -0.1], [0, 2.7, 0], [-0.09, 0, 2.79]]}, {"site": "Bi", "mean": 5.38, "tensor": [[5.34, 0, -0.39], [0, 5.17, 0], [0.32, 0, 5.64]]}, {"site": "Ta", "mean": 7.82, "tensor": [[7.91, 0, 0.41], [0, 7.81, 0], [-0.34, 0, 7.76]]}, {"site": "O1", "mean": -3.12, "tensor": [[-4.3, 0, -1.82], [0, -1.69, 0], [-1.82, 0, -3.39]]}, {"site": "O2", "mean": -3.11, "tensor": [[-2.52, 1.2, 0.95], [1.2, -3.75, -1.62], [0.96, -1.52, -3.06]]}], "infrared_active_frequencies_cm-1": [83, 87, 99, 104, 109, 119, 177, 181, 222, 232, 237, 245, 383, 392, 405], "permittivity_that_each_adds": [26.2, 32.6, 13.8, 3.91, 6.27, 7.9, 0.18, 0.53, 1.93, 1.99, 2.29, 1.73, 1.24, 0.96, 0.85], "other_optical_frequencies_cm-1": [56, 60, 100, 103, 109, 183, 355, 360, 377, 545, 546, 774], "highest_polar_longitudinal_frequency_cm-1": 642}, "ground_state": {"method": "r²SCAN", "program": "dft", "energy_above_hull_meV_per_atom": 10, "magnetic_order": "none"}, "notes_on_the_results": {"notes": ["Of the 102 that the ions add to the mean permittivity, 32.6 comes from the vibration at 87 cm⁻¹ (kinetic energy 53% O and 32% Bi), 26.2 from that at 83 cm⁻¹ (56% O and 34% Ba) and 13.8 from that at 99 cm⁻¹ (58% Bi, 23% O and 14% Ba). The polar vibrations' mean frequency, weighted by what each adds and taken over inverse squares, is 96 cm⁻¹.", "The lowest optical vibration's kinetic energy is 97% O, and the highest one's 100% O.", "The structure's symmetry forbids piezoelectricity.", "The remaining notes are on the crystal's structure and ground state.", "Without spin–orbit coupling, a wide gap in r²SCAN of an oxide of Bi is typically within about 10% of the measured edge of absorption."]}, "run_times": {"this_property": ["r²SCAN DFPT Γ-point phonons, permittivity and Born charges with their ground state (10 atoms, 105 k-points, 105-point k-mesh for the density and further k-points of its own for the field's response): 30 s on 16 vCPUs (AMD EPYC).", "r²SCAN DFPT Γ-point phonons with their ground state (10 atoms, 7×7×7 k-mesh): 33 s on 16 vCPUs (AMD EPYC).", "Together these used 17 vCPU-minutes."]}}